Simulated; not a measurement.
{"formula": "C10H14N2O2S", "space_group": "P-1", "property": "orbital make-up of the electronic states", "method": {"name": "r²SCAN+rVV10, with Löwdin's projections of the states", "program": "our DFT code", "known_error": "In our tests on 61 crystals, our DFT code and VASP agreed within 0.05 eV on a centre and 1 point on a share nine times in ten, but another choice of orbitals often changes a share by 10 to 60% of itself, and typically moves a centre by 0.1 eV, or by 0.3 for an early metal's d and 0.7 for a metal's p."}, "notes": ["Our DFT code projects the states on free atoms' orbitals, made orthogonal by Löwdin's method, and our own script averages over energy, so counts and shares are approximate.", "A shell's centre is the mean energy of the middle 80% of its filled states, over all its element's atoms, and its marks are the means around their 10% and 90% points. Its count includes its share of the bonds, so a formally empty shell has one too.", "What a shell has below the lowest energy that is counted, as in the 2s bands of N, O and F, is left out, so its count can be short.", "Energies are from the valence-band top, and states are counted down to −12 eV. A shell may have gaps between its marks, so its centre is a mean and needn't be a level. Weight in a distant band can pull a mark far out, and the centre too.", "The shares of the highest filled and the lowest empty state are means over any states that are degenerate with them. Those within 0.3 eV can differ, since a flatter band nearby can outweigh that state.", "The rest of the states lies in shells that aren't named, such as most elements' outer s, or in no orbital, as between the atoms.", "The remaining notes are on the crystal's structure and ground state.", "In a crystal of molecules, the gap in r²SCAN+rVV10 was typically 35 to 45% narrower than by G₀W₀ in our tests."], "structure": {"cell": {"a": 8.029, "b": 8.129, "c": 9.824, "alpha": 76.89, "beta": 76.97, "gamma": 62.7}, "sites": [["C", "2i", -0.0143, 0.2325, 0.4473], ["C", "2i", 0.0055, 0.328, 0.3124], ["C", "2i", 0.1129, 0.1948, 0.5379], ["C", "2i", 0.1507, 0.3847, 0.2669], ["C", "2i", 0.2347, 0.9234, 0.0694], ["C", "2i", 0.2601, 0.2502, 0.4946], ["C", "2i", 0.321, 0.9807, 0.9264], ["C", "2i", 0.2767, 0.3456, 0.3584], ["C", "2i", 0.3273, 0.7265, 0.1375], ["C", "2i", 0.3996, 0.2078, 0.5909], ["H", "2i", 0.08, 0.2722, 0.0029], ["H", "2i", 0.1267, 0.8128, 0.5201], ["H", "2i", 0.098, 0.1184, 0.6425], ["H", "2i", 0.1655, 0.4569, 0.1607], ["H", "2i", 0.2212, 0.0263, 0.8511], ["H", "2i", 0.2445, 0.7029, 0.2377], ["H", "2i", 0.3441, 0.6308, 0.0676], ["H", "2i", 0.3538, 0.0976, 0.9254], ["H", "2i", 0.3299, 0.2826, 0.6821], ["H", "2i", 0.4504, 0.8648, 0.8894], ["H", "2i", 0.3923, 0.3862, 0.3237], ["H", "2i", 0.4698, 0.693, 0.1549], ["H", "2i", 0.4876, 0.7518, 0.4639], ["H", "2i", 0.5363, 0.9413, 0.3683], ["O", "2i", 0.1883, 0.4551, 0.8935], ["O", "2i", 0.2874, 0.6928, 0.7393], ["N", "2i", -0.0034, 0.2173, 0.0734], ["N", "2i", 0.083, 0.0331, 0.1384], ["S", "2i", 0.1396, 0.6384, 0.8101]], "relaxed_in": "r²SCAN+rVV10", "starting_structure": "a measured one from the Crystallography Open Database"}, "values": {"filled_shells": {"C 2p": {"electrons_per_atom": 2.9, "centre_eV": -4.28, "lower_mark_eV": -8.1, "upper_mark_eV": -0.9}, "H 1s": {"electrons_per_atom": 0.6, "centre_eV": -4.87, "lower_mark_eV": -9.0, "upper_mark_eV": -2.6}, "O 2p": {"electrons_per_atom": 4.8, "centre_eV": -3.51, "lower_mark_eV": -7.0, "upper_mark_eV": -2.1}, "N 2p": {"electrons_per_atom": 3.5, "centre_eV": -4.33, "lower_mark_eV": -9.3, "upper_mark_eV": -0.3}, "S 3p": {"electrons_per_atom": 1.5, "centre_eV": -7.16, "lower_mark_eV": -9.4, "upper_mark_eV": -4.0}}, "shares_within_0.3_eV_of_the_valence_band_top_percent": {"N 2p": 46, "C 2p": 41, "H 1s": 6, "O 2p": 3, "the rest": 3}, "shares_within_0.3_eV_of_the_conduction_band_bottom_percent": {"C 2p": 77, "S 3p": 5, "H 1s": 4, "O 2p": 3, "N 2p": 3, "the rest": 8}, "shares_of_the_highest_filled_state_percent": {"N 2p": 51, "C 2p": 36, "H 1s": 6, "O 2p": 4, "the rest": 4}, "shares_of_the_lowest_empty_state_percent": {"C 2p": 76, "S 3p": 5, "H 1s": 5, "O 2p": 3, "N 2p": 3, "the rest": 8}}, "ground_state": {"method": "r²SCAN+rVV10", "program": "our DFT code", "energy_above_hull_meV_per_atom": 225, "magnetic_order": "none"}, "run_times": {"this_property": ["Our DFT code, r²SCAN+rVV10 single point with density of states (58 atoms, 48 k-points, 384-point k-mesh for the density of states): 2.5 min on 16 vCPUs (AMD EPYC)."]}}